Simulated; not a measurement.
{"formula": "AgWSbO6", "space_group": "P-31c", "property": "large polarons", "method": {"name": "r²SCAN, by Fröhlich's model and Feynman's solution of it, from the band masses, the Born charges and the vibrations at Γ", "program": "dft", "known_error": "In our tests on six simple semiconductors and halides, the electrons' coupling lay within 20% of the value that follows from measurements in five (listed by Devreese, arXiv:cond-mat/0004497) and was half of it in CuCl (whose measured phonon we took from memory), and holes, edges of d or f bands and compounds of Pb, Bi or Po weren't tested."}, "notes": ["Spin–orbit coupling is left out. Where an edge is made of the levels of W or Sb, other than s levels, it can change that carrier's mass severalfold, and the other values change with the mass.", "Masses are in electron masses, at the polar phonons' energy from each band edge, and α is the Fröhlich coupling. The model leaves out short-range forces, which can trap a carrier whatever its α.", "The remaining notes are on the crystal's structure and ground state.", "r²SCAN puts Cu's and Ag's filled d levels too high, so such a compound's gap is typically 0.8 to 1.5 eV too narrow, and can close."], "caution": "Some of these results are doubtful; see the notes after them.", "structure": {"cell": {"a": 5.274, "c": 10.08}, "sites": [["Ag", "2b", 0, 0, 0], ["W", "2c", "1/3", "2/3", 0.25], ["Sb", "2d", "2/3", "1/3", 0.25], ["O", "12i", 0.0087, 0.3894, 0.1432]], "relaxed_in": "r²SCAN", "starting_structure": "a calculated one from the Alexandria database"}, "values": {"electron_frohlich_coupling": 2.91, "electron_polaron_binding_meV": 114, "electron_polaron_mass_m_e": 1.3, "hole_frohlich_coupling": 3.72, "hole_polaron_binding_meV": 169, "hole_polaron_mass_m_e": 4.2, "mean_longitudinal_polar_phonon_meV": 42}, "ground_state": {"method": "r²SCAN", "program": "dft", "energy_above_hull_meV_per_atom": 109, "magnetic_order": "none"}, "notes_on_the_results": {"notes": ["ε∞ is 5.11 and ε₀ is 19.6, and 1/ε∞ − 1/ε₀, as a mean over directions, is 0.146. The longitudinal polar modes that screen most lie between 7 and 85 meV. One mean stands for them only roughly.", "Electrons, at Γ: the conductivity mass is 0.63, and α uses ⟨√m⟩² = 0.78. Summed over the polar modes, α is 2.91, and with a mean phonon of 38 meV the length √(ħ/2mω) is 11.4 Å. The polaron is bound by 114 meV, and its mass is 1.3. With the band's anisotropy, the coupling is taken to add to the polaron's mass as α = 3.34 would in a round band. By direction and band, the masses run from about 0.44 to 4.9 or more, so one mass stands for them only roughly.", "Holes, at M: the conductivity mass is 1.6, and α uses ⟨√m⟩² = 1.7. Summed over the polar modes, α is 3.72, and with a mean phonon of 43 meV the length √(ħ/2mω) is 7.3 Å. The polaron is bound by 169 meV, and its mass is 4.2. With the band's anisotropy, the coupling is taken to add to the polaron's mass as α = 4.17 would in a round band. By direction and band, the masses run from about 1.0 to 3.2 or more, so one mass stands for them only roughly.", "With so narrow a calculated gap, ε∞ and a light band's mass can be far off, and the polarons' values with them."]}, "run_times": {"this_property": ["r²SCAN DFPT Γ-point phonons, permittivity and Born charges with their ground state (18 atoms, 108 k-points, further k-points of its own for the field's response): 2.0 min on 16 vCPUs (Intel Xeon).", "r²SCAN DFPT Γ-point phonons with their ground state (18 atoms, 500 k-points): 3.4 min on 16 vCPUs (Intel Xeon).", "r²SCAN single point with band energies, 2 runs (18 atoms, 108 k-points): 7 s (bands at 56 k-points) and 14 s (bands at 98 k-points) on 16 vCPUs (Intel Xeon).", "Together these used 91 vCPU-minutes."]}}